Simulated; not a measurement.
{"material": "amorphous Si₆₄H₂₅C₁₁ at 2.160 g/cm³", "family": "covalent amorphous films", "design": {"base": "Si", "second": "H", "second_percent": 25, "third": "C", "third_percent": 11, "fourth": null, "fourth_percent": 0, "packing": 96}, "nominal_atomic_percent": {"C": 11.0, "H": 25.0, "Si": 64.0}, "method": "One cell of this glass, which learned potentials quenched from the melt and DFT then relaxed. One cell's values scatter about the glass's. Springs hindered gas molecules from forming while it was hot, and where there is Si they also hinder any O from bonding to C or H. The density is an input. So fast a quench leaves far more dangling bonds than a real film has, and the composition may really crystallise or unmix. VASP then calculated the cells in r²SCAN+rVV10 at one k-point, without spin. A cell counts as relaxed if no force is over 0.15 eV/Å. A learned potential proposes how the ions follow a strain or a field, and directions in which it slides are pinned. That can leave one cell's modulus a fifth too high. The moduli are Voigt's averages, an upper bound. Neighbours are counted within 0.4 Å of the sum of their covalent radii but not across four-membered rings, and their means are over the atoms other than hydrogen. The mean bond length averages each kind of bond's median, and leaves out bonds to hydrogen. The formation energy is from the elements' crystals and molecules, whose runs had their own cutoff and k-meshes, with no correction. The electrons' responses are plain r²SCAN's. The spectrum is of independent electrons on a finer mesh, with the empty bands raised by HSE06's shift. The index is at 633 nm, from ε∞ in a finite field, with that spectrum's dispersion. A defect's absorption can pull a cell's index below √ε∞.", "check_against_measurements": {"summary": "Against measurements on deposited films, at their measured densities, this method's mean error, and its root-mean-square error in a change, were: Young's modulus 15% high and 31% (9 cases, and 4 with no value); index 31% high and 76% (10 cases, and 7 with no value); dielectric constant κ 4% low and 23% (13 cases, and 1 with no value). Over amorphous materials of all sorts, they were 1% high and 2% for 50 bond lengths, and 1% high and 13% for 53 coordination numbers. The index did no better than predicting no change. No formation energy or thermal conductivity was compared.", "properties": {"Young's modulus": {"bar": "missed, with an error in a change of 31%, against a bar of 22% and 143% for predicting no change", "least_change_taken_as_resolved": "37%"}, "dielectric constant κ": {"bar": "missed, with an error in a change of 23%, against a bar of 15% and 40% for predicting no change", "least_change_taken_as_resolved": "27%"}, "mean bond length": {"bar": "missed, with an error in a change of 2.7% among films, against a bar of 2% and 22% for predicting no change", "least_change_taken_as_resolved": "4%"}, "mean coordination number": {"bar": "missed, with an error in a change of 13% (15% among films), against a bar of 10% and 69% for predicting no change", "least_change_taken_as_resolved": "17%"}}, "failed": {"refractive index": "an error in a change of 76%, against a bar of 3.5% and 18% for predicting no change"}}, "caution": "Some of these results are doubtful; see the notes after them.", "atoms_in_the_cell": {"C": 13, "H": 30, "Si": 77}, "density_g_per_cm3": 2.16, "youngs_modulus_gpa": 98.842, "mean_coordination": 3.989, "mean_bond_length_angstrom": 2.215, "formation_energy_ev_per_atom": 0.178, "pressure_gpa": 0.122, "static_dielectric_constant": 11.567, "refractive_index": 3.481, "bulk_modulus_gpa": 60.599, "shear_modulus_gpa": 40.24, "electronic_dielectric_constant": 9.418, "hse06_gap_between_levels_at_gamma_ev": 1.443, "failures": [], "structure_from_the_learned_potential": {"cubic_cell_side_angstrom": 12.177, "positions_angstrom": {"C": [[1.669, 1.543, 2.901], [9.631, 3.465, 9.017], [0.251, 4.599, 8.427], [2.295, 2.286, 8.624], [10.288, 4.273, 6.109], [0.037, 2.313, 10.583], [8.871, 1.62, 6.578], [10.094, 0.406, 10.023], [11.212, 0.849, 4.676], [0.823, 3.396, 5.218], [1.667, 0.605, 5.958], [1.552, 4.489, 11.189], [11.643, 1.939, 7.596]], "H": [[5.797, 6.743, 1.641], [5.582, 11.811, 4.776], [1.746, 9.609, 0.792], [4.96, 10.851, 9.642], [8.4, 11.984, 12.031], [6.526, 9.051, 8.464], [6.016, 9.465, 10.96], [5.758, 9.248, 3.789], [2.808, 5.072, 8.584], [10.982, 10.851, 11.874], [7.804, 4.037, 7.169], [10.39, 4.986, 1.711], [6.986, 10.341, 2.453], [3.996, 1.927, 6.448], [0.7, 10.308, 6.888], [7.844, 10.978, 10.084], [4.938, 9.934, 6.304], [3.648, 9.147, 11.081], [4.852, 7.952, 5.394], [6.595, 11.627, 0.202], [10.642, 11.752, 7.026], [3.454, 9.057, 3.682], [7.969, 9.935, 0.36], [0.98, 12.078, 8.467], [6.208, 6.52, 3.967], [7.471, 8.885, 4.398], [7.712, 8.091, 11.137], [2.659, 10.108, 9.421], [11.989, 7.867, 2.225], [0.611, 9.066, 8.643]], "Si": [[1.123, 1.144, 7.659], [8.174, 9.725, 1.816], [4.808, 6.483, 9.884], [2.343, 4.339, 5.696], [8.033, 1.707, 4.883], [1.386, 3.148, 1.921], [10.266, 4.41, 0.347], [0.853, 0.539, 1.463], [5.611, 3.66, 7.421], [2.043, 6.682, 6.354], [0.985, 0.801, 11.22], [6.45, 3.498, 5.103], [1.884, 10.689, 1.818], [6.46, 2.097, 8.95], [8.824, 11.511, 9.092], [6.533, 5.256, 10.842], [3.383, 3.18, 7.412], [3.878, 10.876, 6.734], [1.083, 9.999, 3.941], [11.622, 9.257, 9.547], [5.013, 3.208, 3.283], [4.642, 9.409, 2.848], [7.684, 6.546, 6.916], [7.23, 5.779, 4.75], [0.786, 1.582, 4.625], [10.656, 7.48, 5.151], [4.75, 7.712, 1.195], [5.548, 0.459, 0.48], [3.734, 5.173, 4.04], [0.383, 4.405, 3.632], [10.003, 1.825, 3.542], [4.317, 6.646, 5.853], [9.222, 6.244, 3.657], [1.705, 10.881, 5.948], [10.307, 4.217, 4.159], [1.65, 6.386, 10.975], [9.987, 5.995, 6.882], [1.766, 6.261, 3.129], [5.084, 3.733, 11.924], [0.148, 3.482, 12.052], [3.49, 0.689, 5.615], [11.828, 7.735, 11.325], [4.973, 1.72, 10.732], [10.195, 6.146, 10.965], [11.507, 11.386, 10.582], [8.1, 6.785, 11.739], [3.645, 11.143, 9.02], [7.87, 9.816, 5.486], [1.571, 5.976, 8.539], [5.58, 5.961, 7.745], [8.438, 2.907, 0.073], [7.987, 3.501, 10.021], [11.034, 8.495, 1.259], [10.279, 10.593, 2.213], [11.202, 11.101, 4.287], [10.585, 0.928, 6.456], [10.669, 0.627, 1.548], [9.106, 3.323, 7.206], [8.899, 7.486, 1.691], [4.09, 11.546, 2.013], [3.524, 1.263, 3.331], [2.714, 6.572, 0.97], [1.164, 3.46, 9.638], [7.656, 8.75, 7.539], [2.884, 4.313, 0.388], [9.416, 0.843, 11.772], [4.956, 8.446, 11.161], [7.592, 0.592, 7.535], [10.153, 9.675, 5.815], [2.959, 1.033, 9.879], [10.831, 2.004, 9.351], [11.929, 3.637, 6.791], [6.924, 11.916, 5.397], [6.332, 2.573, 1.34], [10.653, 5.094, 8.958], [9.758, 9.579, 8.147], [0.799, 7.745, 4.644]]}}, "structure_relaxed_by_dft": {"cubic_cell_side_angstrom": 12.177, "positions_angstrom": {"C": [[1.669, 1.513, 2.903], [9.604, 3.483, 9.01], [0.241, 4.594, 8.414], [2.27, 2.317, 8.653], [10.271, 4.28, 6.095], [12.171, 2.314, 10.61], [8.873, 1.59, 6.581], [10.082, 0.403, 10.011], [11.201, 0.849, 4.676], [0.8, 3.397, 5.198], [1.684, 0.63, 5.987], [1.576, 4.489, 11.198], [11.636, 1.949, 7.601]], "H": [[5.848, 6.762, 1.645], [5.572, 11.805, 4.779], [1.769, 9.547, 0.814], [4.97, 10.901, 9.643], [8.381, 12.007, 12.024], [6.519, 9.077, 8.447], [6.047, 9.473, 10.984], [5.759, 9.273, 3.842], [2.851, 4.938, 8.494], [10.969, 10.824, 11.843], [7.778, 3.999, 7.122], [10.352, 5.024, 1.707], [6.964, 10.291, 2.398], [4.129, 1.923, 6.406], [0.67, 10.308, 6.83], [7.844, 10.933, 10.111], [4.916, 9.894, 6.333], [3.665, 9.227, 11.156], [4.873, 7.937, 5.404], [6.609, 11.568, 0.168], [10.695, 11.743, 7.062], [3.443, 9.055, 3.687], [8.043, 9.932, 0.293], [0.986, 12.112, 8.507], [6.188, 6.517, 3.979], [7.489, 8.921, 4.333], [7.723, 8.096, 11.101], [2.686, 10.102, 9.434], [12.002, 7.857, 2.233], [0.608, 9.043, 8.594]], "Si": [[1.121, 1.171, 7.671], [8.173, 9.71, 1.764], [4.683, 6.487, 9.969], [2.323, 4.329, 5.675], [8.03, 1.696, 4.869], [1.4, 3.131, 1.922], [10.273, 4.422, 0.35], [0.854, 0.506, 1.447], [5.543, 3.66, 7.42], [2.045, 6.66, 6.323], [0.982, 0.797, 11.225], [6.44, 3.496, 5.124], [1.893, 10.658, 1.808], [6.429, 2.1, 8.94], [8.8, 11.49, 9.105], [6.519, 5.275, 10.83], [3.266, 3.475, 7.607], [3.892, 10.893, 6.726], [1.083, 10.021, 3.946], [11.631, 9.268, 9.514], [5.005, 3.162, 3.305], [4.652, 9.407, 2.878], [7.648, 6.527, 6.93], [7.22, 5.779, 4.752], [0.785, 1.574, 4.636], [10.639, 7.483, 5.168], [4.788, 7.725, 1.219], [5.596, 0.429, 0.465], [3.752, 5.129, 4.049], [0.373, 4.414, 3.592], [10.0, 1.852, 3.533], [4.338, 6.627, 5.86], [9.212, 6.247, 3.649], [1.724, 10.899, 5.951], [10.313, 4.221, 4.142], [1.754, 6.385, 10.948], [9.952, 6.0, 6.89], [1.782, 6.247, 3.138], [5.116, 3.734, 11.956], [0.145, 3.481, 12.077], [3.528, 0.748, 5.663], [11.891, 7.752, 11.297], [4.973, 1.72, 10.75], [10.236, 6.168, 10.967], [11.509, 11.386, 10.564], [8.121, 6.787, 11.7], [3.645, 11.159, 9.016], [7.856, 9.807, 5.468], [1.53, 5.974, 8.511], [5.558, 5.963, 7.824], [8.443, 2.923, 0.046], [7.951, 3.525, 10.004], [11.06, 8.491, 1.246], [10.262, 10.589, 2.212], [11.19, 11.098, 4.282], [10.595, 0.917, 6.471], [10.668, 0.631, 1.544], [9.091, 3.308, 7.183], [8.909, 7.482, 1.661], [4.105, 11.529, 1.998], [3.528, 1.206, 3.346], [2.76, 6.563, 0.989], [1.128, 3.454, 9.676], [7.637, 8.743, 7.516], [2.91, 4.288, 0.409], [9.415, 0.85, 11.769], [4.959, 8.483, 11.183], [7.575, 0.579, 7.556], [10.135, 9.691, 5.813], [2.959, 1.048, 9.887], [10.805, 2.018, 9.344], [11.908, 3.632, 6.783], [6.91, 11.916, 5.408], [6.369, 2.549, 1.361], [10.647, 5.107, 8.954], [9.746, 9.579, 8.137], [0.789, 7.749, 4.633]]}}, "notes_on_the_results": {"known_limit": "A later test found that the cells of amorphous Si₆₄H₂₅C₁₁ at 2.160 g/cm³ (a packing of 96) have partly unmixed. On average, Si is 91% of the atoms in a cell's richer half and 45% in the other, where a random mix would give about 71% and 57%. The means over the cells may therefore depend on their size, and needn't be a uniform film's. "}, "run_times": ["melt and quenches on learned NEPs in LAMMPS, and an anneal on PET-MAD-S 1.6, 6 runs (119 to 122 atoms): 6,171 to 6,600 s each on 4 vCPUs (AMD EPYC).", "r²SCAN+rVV10 relaxation in VASP, 6 runs (119 to 122 atoms): 599 to 1,313 s each on 16 vCPUs (AMD EPYC).", "r²SCAN response to a field in VASP, 4 runs (119 to 122 atoms): 1,068 to 3,599 s each on 16 vCPUs (AMD EPYC, Intel Xeon).", "r²SCAN+rVV10 force constants in VASP, 4 runs (119 to 122 atoms): 490 to 990 s each on 16 vCPUs (AMD EPYC, Intel Xeon).", "r²SCAN+rVV10 elastic constants in VASP, 6 runs (119 to 122 atoms): 852 to 1,840 s each on 16 vCPUs (AMD EPYC, Intel Xeon).", "HSE06 levels in VASP, 4 runs (119 to 122 atoms): 110 to 163 s each on 16 vCPUs (AMD EPYC, Intel Xeon).", "r²SCAN optical spectrum in VASP, 4 runs (119 to 122 atoms): 486 to 1,027 s each on 16 vCPUs (AMD EPYC)."]}